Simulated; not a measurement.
{"formula": "TiNiSn", "space_group": "F-43m", "property": "electronic permittivity and Born charges", "method": {"name": "HSE06 perturbation theory, with the ions held, on the structure from r²SCAN", "program": "dft", "known_error": "In our tests of HSE06 on 19 crystals without moments, the electronic permittivity was typically 2% from the measured one, and at worst 35% too low."}, "notes": ["The indices and the reflectance, at normal incidence, hold well below the gap and above the vibrations, and the polarisability is by Clausius and Mossotti's relation.", "The structure's stability wasn't tested in HSE06.", "The values leave out spin–orbit coupling.", "The remaining notes are on the crystal's structure and ground state.", "In an intermetallic compound, boride, carbide or silicide of a transition metal, the gap in r²SCAN can be too wide as well as too narrow."], "caution": "Some of these results are doubtful; see the notes after them.", "values": {"electronic_permittivity": 20.7, "refractive_index": 4.55, "principal_refractive_indices": [4.552, 4.552, 4.552], "birefringence": 0.0, "reflectance_below_the_gap": 0.409, "electronic_polarisability_Å3_per_formula_unit": 10.7, "electronic_permittivity_tensor": [[20.7, 0, 0], [0, 20.7, 0], [0, 0, 20.7]], "born_charges_e": [{"site": "Ti", "mean": 3.02}, {"site": "Ni", "mean": -3.97}, {"site": "Sn", "mean": 0.95}]}, "structure": {"cell": {"a": 5.905}, "sites": [["Ti", "4a", 0, 0, 0], ["Ni", "4c", 0.25, 0.25, 0.25], ["Sn", "4b", 0.5, 0.5, 0.5]], "relaxed_in": "r²SCAN", "starting_structure": "a calculated one from the Materials Project"}, "ground_state": {"method": "r²SCAN", "program": "dft", "energy_above_hull_meV_per_atom": 0, "magnetic_order": "none"}, "notes_on_the_results": {"notes": ["Where the gap without exact exchange is narrow or closed, as it is here, HSE06's electronic permittivity can be far off.", "The remaining notes are on the crystal's structure and ground state.", "Learned potentials relaxed some other structures of this formula and put them higher, and DFT didn't calculate them, so one may still be lower."]}, "run_times": {"this_property": ["HSE06 single point (3 atoms, 6×6×6 k-mesh): 9 s on 16 vCPUs (AMD EPYC).", "HSE06 DFPT permittivity and Born charges with their ground state (3 atoms, 6×6×6 k-mesh, 6×6×6 k-mesh for the field's response in a reduced basis, 3×3×3 k-mesh for the exact exchange in that response): 75 s on 16 vCPUs (AMD EPYC).", "Together these used 22 vCPU-minutes."]}}